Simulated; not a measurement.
{"formula": "La6Ir3P", "space_group": "P2_1/m", "property": "orbital make-up of the electronic states", "method": {"name": "r²SCAN, with Löwdin's projections of the states", "program": "our DFT code", "known_error": "In our tests on 61 crystals, our DFT code and VASP agreed within 0.05 eV on a centre and 1 point on a share nine times in ten, but another choice of orbitals often changes a share by 10 to 60% of itself, and typically moves a centre by 0.1 eV, or by 0.3 for an early metal's d and 0.7 for a metal's p."}, "notes": ["Our DFT code projects the states on free atoms' orbitals, made orthogonal by Löwdin's method, and our own script averages over energy, so counts and shares are approximate.", "A shell's centre is the mean energy of the middle 80% of its filled states, over all its element's atoms, and its marks are the means around their 10% and 90% points. Its count includes its share of the bonds, so a formally empty shell has one too.", "Energies are from the Fermi level, and states are counted down to −12 eV, or −17 for La 5d and P 3p. A shell may have gaps between its marks, so its centre is a mean and needn't be a level. Weight in a distant band can pull a mark far out, and the centre too.", "Densities of states are of both spins, and are converged to about 5%, except beside narrow peaks and in dips. Those at the Fermi level are averaged over about 0.1 eV, so beside a steep edge they take in its tail.", "The rest of the states lies in shells that aren't named, such as most elements' outer s, or in no orbital, as between the atoms. Most metals' empty p shells aren't projected on, so their neighbours' counts and shares take in part of that weight.", "The d shell of La is wide enough to take in part of the neighbours' states, so its weight in the filled states and at the Fermi level can be too high.", "The f shell of La is empty in the free atom, so its count is mixed in from other states, and its weight in the filled states and at the Fermi level depends much on the projection.", "These states are calculated without spin–orbit coupling, which would split Ir 5d."], "structure": {"cell": {"a": 11.981, "b": 4.236, "c": 12.089, "beta": 108.32}, "sites": [["La", "2e", 0.0428, 0.25, 0.3971], ["La", "2e", 0.1028, 0.25, 0.9396], ["La", "2e", 0.3807, 0.25, 0.5445], ["La", "2e", 0.5788, 0.25, 0.9047], ["La", "2e", 0.7134, 0.25, 0.239], ["La", "2e", 0.7706, 0.25, 0.7352], ["Ir", "2e", 0.0568, 0.25, 0.1673], ["Ir", "2e", 0.3446, 0.25, 0.9175], ["Ir", "2e", 0.8042, 0.25, 0.5014], ["P", "2e", 0.4472, 0.25, 0.313]], "relaxed_in": "r²SCAN", "starting_structure": "a calculated one from the Alexandria database"}, "values": {"filled_shells": {"La 5d": {"electrons_per_atom": 2.1, "centre_eV": -2.38, "lower_mark_eV": -3.8, "upper_mark_eV": -0.3}, "La 4f": {"electrons_per_atom": 0.2, "centre_eV": -2.26, "lower_mark_eV": -3.3, "upper_mark_eV": -0.4}, "Ir 5d": {"electrons_per_atom": 8.0, "centre_eV": -2.71, "lower_mark_eV": -3.4, "upper_mark_eV": -2.1}, "P 3p": {"electrons_per_atom": 3.9, "centre_eV": -2.51, "lower_mark_eV": -3.5, "upper_mark_eV": -1.6}}, "states_at_the_fermi_level_per_eV_per_atom": 0.54, "mean_states_per_eV_per_atom_in_ranges_from_the_fermi_level": {"−1.5 to 0 eV": 0.4, "−0.3 to 0 eV": 0.56, "0 to 0.3 eV": 0.67, "0 to 1.5 eV": 1.1}, "shares_at_the_fermi_level_percent": {"La 5d": 65, "La 4f": 6, "Ir 5d": 6, "P 3p": 3, "the rest": 20}, "states_at_the_fermi_level_per_eV_per_atom_of_its_element": {"La 5d": 0.59, "La 4f": 0.057, "Ir 5d": 0.1, "P 3p": 0.15}}, "ground_state": {"method": "r²SCAN", "program": "our DFT code", "energy_above_hull_meV_per_atom": 40, "magnetic_order": "none"}, "notes_on_the_results": {"notes": ["Within 1.5 eV of the Fermi level the density of states, per eV and atom and averaged over about 0.1 eV, is highest (1.53) at the upper end of that range. Within 1.5 eV of the Fermi level it is lowest (0.011) at −1.45 eV."]}, "run_times": {"this_property": ["Our DFT code, r²SCAN single point with density of states (20 atoms, 81 k-points, 576-point k-mesh for the density of states): 5.8 min on 16 vCPUs (Intel Xeon)."]}}